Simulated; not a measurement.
{"formula": "PrZnSn", "space_group": "P6_3/mmc", "property": "optical response and colour of a metal", "method": {"name": "r²SCAN", "program": "our DFT code", "known_error": "In our tests on 21 metals, its reflectance near 633 nm missed the measured one by 4 percentage points in the median, but by 19 to 28 in copper, TiN and AuAl₂, and in an earlier test by 38 in VN."}, "notes": ["The spectrum is that of independent particles, without local fields or spin–orbit coupling. The free electrons' damping isn't calculated, but taken as 0.1 eV. The transitions between bands are smeared by 0.1 eV, and their lifetimes, which would smooth peaks and dips, are left out.", "A reflectance is a flat surface's at normal incidence, and the colour is that of its mirror reflection in daylight. They and ε are means over polarisations. The film is free-standing and has that mean ε, and the sunlight is AM1.5G. The sphere is far smaller than the wavelength, and a value for a range is a mean over photon energy. The dip is the lowest clear local minimum from 390 to 750 nm, and its place is only rough.", "The 4f electrons of Pr are held in the core, so every transition from or to them is missing.", "The lowest plasmon is taken as the first energy at which ε₁ rises through zero with an ε₂ under 2, or under 5 if that zero is sharp. The strongest peak of energy loss can lie far higher. Over 8 eV ε₁ often grazes zero, so the plasmon can be many eV wide, and another zero could have counted. Its energy hasn't been tested against measurement.", "The remaining notes are on the crystal's structure and ground state.", "Pr is calculated as trivalent, with its 4f electrons held in the core, so their moment and levels are left out. Its PAW file is pslibrary's, regenerated with an added f projector that was set by agreement with VASP.", "The ground state's values with spin–orbit coupling are our DFT code's without it, plus the changes that VASP finds in r²SCAN, since our DFT code can't add it with our PAW files that hold 4f electrons in the core."], "values": {"unscreened_plasma_energy_of_free_electrons_eV": 2.12, "least_unscreened_plasma_energy_over_polarisations_eV": 1.4, "polarisation_of_plasmon_and_onset": "across c", "lowest_plasmon_eV": 13.01, "interband_onset_eV": null, "reflectance_percent": {"450 nm": 50, "550 nm": 47, "633 nm": 51, "650 nm": 52}, "permittivity_at_633_nm": {"ε1": 3.0, "ε2": 19}, "dip_in_reflectance": {"wavelength_nm": 560, "reflectance_percent": 46}, "interband_ε2": {"0.5 eV": 2.4, "0.75 eV": 10, "1 eV": 28, "1.25 eV": 32, "1.5 eV": 30, "2 eV": 18, "3 eV": 15, "5 eV": 8.5}, "colour_CIELAB": {"L*": 75, "a*": 3, "b*": -2, "C*": 3}, "sunlight_absorbed_by_an_opaque_piece_percent": 48, "daylight_through_a_10_nm_film_percent": 25, "width_of_hyperbolic_range_eV": 0.05, "absorption_of_a_small_sphere_in_water_um2_per_um3": {"400 to 700 nm": 13, "700 to 1350 nm": 3.4}, "mean_interband_ε2_from_800_to_2500_nm": 22}, "structure": {"cell": {"a": 4.542, "c": 16.979}, "sites": [["Pr", "2a", 0, 0, 0], ["Pr", "2b", 0, 0, 0.25], ["Zn", "4f", "1/3", "2/3", 0.1555], ["Sn", "4f", "1/3", "2/3", 0.6169]], "relaxed_in": "r²SCAN", "starting_structure": "a calculated one from the Materials Project"}, "ground_state": {"method": "r²SCAN", "program": "our DFT code", "energy_above_hull_meV_per_atom": 0, "magnetic_order_without_4f_moments": "none"}, "notes_on_the_results": {"notes": ["The free electrons' plasma energy is 2.12 eV (2.4 across c and 1.4 along c). The plasmon is given for light polarised across c, where the crystal conducts best. That polarisation's ε₁ first rises through zero at 0.44 eV, but with an ε₂ of 8.5 that is too damped to count as a plasmon. The lowest zero that is sharp, or has little loss, is the plasmon at 13.01 eV.", "Up to 8 eV, the mean ε₂ of the transitions between bands has a local peak of 32 at 1.2 eV. For light polarised across c, the ε₂ of the transitions between bands is already over 1 at 0.3 eV, the lowest energy that is looked at, so no onset is given. A clear window, in which it stays under 1 just above the plasmon, is looked for only where the plasmon lies under 5 eV.", "At 633 nm, by axis, ε is 5.0 + 21i across c and −1.0 + 15i along c.", "The absorption of a small sphere of it in water has no strong, clear peak between 0.5 and 5 eV, but rises to 57 μm² per μm³ by 5 eV. The sphere's plasmon needs ε₁ near −3.5 and a small ε₂.", "From 0.31 eV to 0.36 eV the crystal is hyperbolic: ε₁ is negative for one polarisation and positive for another, and in both larger in size than ε₂. The loss matters least at 0.32 eV, where ε is −27 + 22i across c and 12 + 9.7i along c. Its lower end is set by the positive ε₁, and just beyond it ε is 9.6 + 12i along c. Its upper end is set by the negative ε₁, and just beyond it ε is −14 + 14i across c."]}, "run_times": {"this_property": ["Our DFT code, r²SCAN single point with independent-particle optics (12 atoms, 300 k-points, 104 empty bands): 45 min on 4 vCPUs (AMD EPYC)."]}}